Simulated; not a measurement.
{"material": "perovskite BaTiO₃ with 2 N for O and 1 O vacancy in 8 formula units, in the lowest arrangement found, stress-free", "wanted": "its permittivity, soft modes and gap, as a capacitor's dielectric", "series": ["perovskite ATiO₃ with 2 N for O and 1 O vacancy in 8 formula units, in the lowest arrangement found, stress-free: A changes", "perovskite BaMO₃ with 2 N for O and 1 O vacancy in 8 formula units, in the lowest arrangement found, stress-free: M changes"], "method": "Plane-wave PAW DFT in VASP 6.6.1 (a patched build, r10), at 0 K and without spin, in a neutral periodic cell, Ba₈Ti₈O₂₁N₂. It has a cutoff of 600 eV, mostly the GW potentials, a correction for Pulay stress, and 8 k-points, moved a quarter of a step off Γ. The learned potential PET-MAD relaxed all 43 distinct arrangements of the added and missing atoms. It then searched for distortions from 217 shaken starts, and PBEsol relaxed its lowest 6 minima and went on from the lowest. The arrangements had two searches, of which the second and longer favoured symmetric ones, and replaced the first only if PBEsol put it 3 meV per formula unit lower. Each functional relaxed the atoms and the lattice itself, and went on downhill wherever a vibration at Γ was unstable, alone or with a strain, whose stiffness was taken from the learned potential. So only distortions with this cell's period were tried. Force constants are by central differences: along all 114 directions in PBEsol, and along the soft and polar ones (15 in r²SCAN+rVV10 and 17 in the LDA) in the others, with PBEsol's between the rest. Optical permittivities and Born charges are by perturbation theory, which VASP doesn't have for meta-GGAs. So each permittivity that is labelled r²SCAN+rVV10 has that functional's structure and forces, but PBEsol's optical part and Born charges on that structure. For fields of 1 MV/cm, the atoms are relaxed at fixed strain under the field's forces on their zero-field Born charges, with the symmetry that the field leaves. Gaps are on a finer mesh through Γ. A hybrid's is for the r²SCAN+rVV10 structure, as PBEsol's gap there plus the hybrid's change from it on a coarse mesh. The dielectric-dependent hybrid is PBE0 with its share of exact exchange set to 1 over PBEsol's mean optical permittivity there.", "definitions": "Permittivities are relative and at fixed strain, for one domain with classical ions at 0 K, and have no part from moving walls, hopping defects or carriers. a, b and c are the conventional axes of the ideal perovskite structure, as this cell deforms them. Where it shears them, values along a, b and c are along the three perpendicular directions that lie nearest to them. A mean is a third of the trace. A numerical range is for every force constant being 0.1 eV/Å² stiffer or softer, and a permittivity is given as over a value where a direction that carries a dipole is too flat to resolve. The permittivity between two fields is the change in electric displacement over the change in field, each applied to the relaxed cell. An axis's soft mode is the lowest transverse vibration that gives at least a tenth of the ions' permittivity along it, or else the one that gives most. Where several give about a tenth, a slight change in the forces can change which that is. A negative frequency is an imaginary one. A polar distortion is one that allows a polarisation which the ions on their ideal sites wouldn't, and may be only a dopant's off-centring. Shifts are from the nearest ideal sites, less the anions' mean shift. Their polarisation has no part from the electrons, and includes that of the atoms that move around a dopant or vacancy, which isn't ferroelectricity. Space groups hold within 0.012 Å, and coordinations are Hoppe's effective ones. A cell's framework is the bonds of the cations on Ti's sites, up to 1.3 times each one's mean length. The cell counts as its phase while it keeps most of the ideal framework's bonds, gains few others, and keeps roughly its shape, so it may be tilted, distorted, or rebuilt around a dopant.", "known_errors": ["Against measurements, where the first method is judged by marks that were set beforehand. In these checks alone, a cell with any polar distortion counts as having a 1/ε of 0, since none of the measured crystals is ferroelectric.", "1/ε of titanates and KTaO₃ at room temperature, in r²SCAN+rVV10, PBEsol and the LDA: 5 values are off by a mean 46%, 61% and 32%, or with signs −43%, −61% and −12% (mark 20%). That misses. Scored again afterwards, with each polar cell's own permittivity: 5 values are off by a mean 36%, 42% and 32%, or with signs −33%, −41% and −12%.", "1/ε of rutile, titanates and BaZrO₃ under 50 K, in r²SCAN+rVV10, PBEsol and the LDA: 6 values are off by a mean 32%, 49% and 31%, or with signs −27%, −49% and −2.7% (mark 20%). That misses.", "1/ε between undoped oxides or their axes, in r²SCAN+rVV10, PBEsol and the LDA: 20 changes are off by 23%, 24% and 26% of their mean size (mark 50%); the sign is right in 20, 20 and 20 of 20 (mark 80%). That passes. Scored again afterwards, with each polar cell's own permittivity: 20 changes are off by 24%, 26% and 26% of their mean size; the sign is right in 20, 19 and 20 of 20.", "1/ε with doping or alloying, in rutile, perovskites and MgO, where Al in rutile has only a sign, in r²SCAN+rVV10, PBEsol and the LDA: 7 changes are off by 132%, 122% and 136% of their mean size (mark 50%); the sign is right in 8, 5 and 7 of 10 (mark 80%). That misses. Scored again afterwards, with each polar cell's own permittivity: 7 changes are off by 62%, 72% and 63% of their mean size; the sign is right in 8, 6 and 7 of 10.", "Whether a crystal, alloy or strained film is ferroelectric when cold, in r²SCAN+rVV10, PBEsol and the LDA: it's right in 17, 15 and 17 of 19 (mark 80%). That passes.", "SrTiO₃'s permittivity between ±1 MV/cm at room temperature, from a fit that is probably extrapolated, and which of two directions in rutile a field lowers more, in r²SCAN+rVV10, PBEsol and the LDA: 1 value is off by 39%, 54% and 17%, or with signs 39%, 54% and 17% (mark 30%); the sign is right in 1, 1 and 1 of 1 (mark 100%). That misses.", "Undoped oxides' soft modes at room temperature, in r²SCAN+rVV10, PBEsol and the LDA: 11 values are off by a mean 17%, 27% and 15%, or with signs −14%, −27% and −9% (mark 15%). That misses.", "Undoped oxides' lattice constants at room temperature, in r²SCAN+rVV10, PBEsol and the LDA: 12 values are off by a mean 0.2%, 0.3% and 1.2%, or with signs −0.2%, −0.3% and −1.2% (mark 0.5%). That passes.", "Undoped oxides' optical permittivity, which for the first method is PBEsol's on its structure, in r²SCAN+rVV10, PBEsol and the LDA: 7 values are off by a mean 15%, 16% and 15%, or with signs 15%, 16% and 15% (mark 10%). That misses.", "Undoped oxides' gaps, mostly optical ones, in HSE06, the dielectric-dependent hybrid, r²SCAN+rVV10, PBEsol and the LDA: 18 values are off by a mean 8%, 6%, 29%, 42% and 40%, or with signs −2.6%, 3.0%, −29%, −42% and −40% (mark 10%); 11 changes are off by 38%, 20%, 38%, 48% and 43% of their mean size (mark 50%); the sign is right in 10, 11, 10, 9 and 10 of 11 (mark 80%). That passes.", "A ferroelectric cell's permittivity is that of one frozen domain. So a dopant or strain that makes it more polar can lower it here, and yet raise it at room temperature, by bringing the Curie point nearer. No such permittivity has a check against measurements.", "A finer k-mesh moved a soft mode's force constant by up to 0.1 eV/Å² in rutile, anatase and SrTiO₃, which is about 3% of a permittivity of 100, and 30% of one of 1,000. Equivalent axes can differ by as much. Four cases were repeated whole on finer meshes, which moved their gaps by under 1%.", "In the first 63 repeats in Quantum ESPRESSO, with other potentials, PBEsol's 1/ε differed by a median 3%. Soft crystals differed more: KTaO₃'s permittivity was about 330 here and 2,500 there, and BaO's 109 and 75.", "A doped cell is one arrangement, and not an average over them. So the arrangement, and the cell's shape, can decide the sign of a change, and of a trend with the share.", "The learned potential slightly favours polar forms. Of the first 135 cells that were searched again from another seed, two ended lower, by 1 and 4 meV per formula unit. "], "doubts": ["Some of these results are doubtful; see the notes after them."], "principal_static_permittivities": {"r²SCAN+rVV10": [28.7, 43.7, 191], "PBEsol": [32.4, 49.5, 271]}, "optical_permittivity_along_a_b_c": {"PBEsol on the r²SCAN+rVV10 structure": [6.16, 5.95, 6.24], "PBEsol": [6.26, 6.02, 6.31]}, "along c (the most polarisable axis in PBEsol)": {"static_permittivity's_numerical_range": {"r²SCAN+rVV10": [175, 208], "PBEsol": [240, 311]}, "permittivity_between_fields_of_±1_MV_per_cm": {"r²SCAN+rVV10": 150, "PBEsol": 151}, "polarisation_gained_in_each_field_uC_per_cm2": {"r²SCAN+rVV10": [9.33, 17.02], "PBEsol": [10.44, 16.15]}, "energy_stored_in_each_field_J_per_cm3": {"r²SCAN+rVV10": [3.86, 4.13], "PBEsol": [4.24, 4.39]}}, "its_share_of_the_ions'_permittivity": {"r²SCAN+rVV10": [0.22, 0.14, 0.31], "PBEsol": [0.26, 0.22, 0.73]}, "the_cell's_lowest_and_highest_optical_vibration_per_cm": {"PBEsol": [77, 958]}, "gap_eV": {"r²SCAN+rVV10": 1.96, "PBEsol": 1.59, "HSE06": 2.96, "dielectric-dependent hybrid": 2.98}, "dielectric-dependent_hybrid's_share_of_exact_exchange": 0.163, "space_group": {"r²SCAN+rVV10": "P1, with a polar distortion", "PBEsol": "P1, with a polar distortion", "LDA": "P1, with a polar distortion"}, "a_b_c_A": {"r²SCAN+rVV10": [4.027, 4.058, 3.971], "PBEsol": [4.009, 4.039, 3.957]}, "angles_deg": {"r²SCAN+rVV10": [90.0, 90.0, 90.2], "PBEsol": [90.0, 90.0, 90.2]}, "volume_per_formula_unit_A3": {"r²SCAN+rVV10": 64.89, "PBEsol": 64.08}, "polarisation_of_the_ions'_shifts_by_formal_charges_uC_per_cm2": {"r²SCAN+rVV10": 19.8, "PBEsol": 19.2}, "what_explains_them_in_r²SCAN+rVV10": {"by_element": {"Ba": {"shortest_bond_A": 2.688, "coordination": 11.3, "largest_shift_A": 0.12}, "Ti": {"shortest_bond_A": 1.791, "coordination": 4.9, "largest_shift_A": 0.25}, "O": {"largest_shift_A": 0.22}, "N": {"largest_shift_A": 0.1}}, "framework's_bonds": {"ideal": 46, "lost": 0, "new": 0}, "cations_on_the_sites_beside_each_anion_vacancy": ["Ti Ti"], "valence_edge": {"elements'_shares": {"O": 0.53, "N": 0.36, "Ti": 0.08}}, "conduction_edge": {"elements'_shares": {"Ti": 0.92, "O": 0.07}}}, "changes": {"from": "perovskite BaTiO₃, stress-free", "the permittivity between fields of ±1 MV/cm along the most polarisable axis": {"r²SCAN+rVV10": 96.6, "PBEsol": 84.6, "methods_agree_on_the_sign": "no"}, "the gap, in eV": {"r²SCAN+rVV10": -0.79, "PBEsol": -0.73, "HSE06": -0.91, "dielectric-dependent hybrid": -0.9, "methods_agree_on_the_sign": "yes"}}, "a_further_search": "A search three times as long as the first, from another seed, ended no more than 0.5 meV per formula unit lower in PBEsol.", "r²SCAN+rVV10_structure": {"cell_A": [[8.054, -0.012, -0.002], [-0.012, 8.116, 0.002], [-0.002, 0.002, 7.941]], "fractional_positions": {"Ba": "0.0016 0.0039 0.9934; 0.0016 0.0038 0.5079; 0.0008 0.5035 0.9963; 0.0009 0.5036 0.5047; 0.4933 0.0053 0.9990; 0.4935 0.0052 0.5017; 0.4904 0.4997 0.0009; 0.4903 0.4998 0.4999", "Ti": "0.2247 0.2548 0.2504; 0.2410 0.2621 0.7503; 0.2395 0.7625 0.2545; 0.2404 0.7592 0.7546; 0.7506 0.2763 0.2510; 0.7391 0.2623 0.7508; 0.7439 0.7228 0.2505; 0.7381 0.7654 0.7508", "O": "0.2547 0.2461 0.9961; 0.2516 0.9903 0.2492; 0.2547 0.2461 0.5031; 0.0089 0.2486 0.7499; 0.2530 0.9895 0.7494; 0.2531 0.7462 0.9970; 0.0015 0.7609 0.2491; 0.2499 0.4938 0.2492; 0.2529 0.7463 0.4967; 0.0089 0.7465 0.7492; 0.2526 0.4931 0.7493; 0.7543 0.2391 0.9980; 0.5232 0.2258 0.2497; 0.7543 0.2391 0.5015; 0.5069 0.2489 0.7499; 0.7508 0.9913 0.7499; 0.7548 0.7609 0.0027; 0.5112 0.7619 0.2490; 0.7549 0.7614 0.4957; 0.5083 0.7455 0.7490; 0.7520 0.4916 0.7499", "N": "0.9994 0.2347 0.2499; 0.7485 0.5023 0.2502"}}, "notes_on_the_results": {"doubts": ["In the LDA a vibration that carries a dipole is so soft that the static permittivity along c (the most polarisable axis in PBEsol) is uncertain by more than 20%.", "The functionals differ more than twofold on the static permittivity along c (the most polarisable axis in PBEsol).", "In r²SCAN+rVV10 and PBEsol a field of 1 MV/cm seems to switch the cell to another polarisation or form, which may even lie slightly lower, so the permittivity between the fields includes that jump, and may not be reversible.", "In r²SCAN+rVV10, PBEsol and the LDA the cell is polar, so its permittivity may be a frozen ferroelectric's, and far from that at room temperature."]}, "run_times": ["a search with the learned potential PET-MAD, 2 runs (39 atoms): 299 to 417 s each on 16 vCPUs (Intel Xeon).", "a search with the learned potential PET-MAD (39 atoms): 311 s on 32 vCPUs (Intel Xeon).", "PBEsol relaxation in VASP, 14 runs (39 atoms): 256 to 1,258 s each on 32 vCPUs (AMD EPYC, Intel Xeon).", "PBEsol forces on displaced atoms in VASP, 13 runs (39 atoms): 1,635 to 3,113 s each on 32 vCPUs (AMD EPYC, Intel Xeon).", "r²SCAN+rVV10 relaxation in VASP, 2 runs (39 atoms): 800 to 2,040 s each on 32 vCPUs (AMD EPYC).", "PBEsol permittivity and Born charges by perturbation theory in VASP, 2 runs (39 atoms): 2,388 to 2,601 s each on 32 vCPUs (AMD EPYC, Intel Xeon).", "r²SCAN+rVV10 forces on displaced atoms in VASP, 6 runs (39 atoms): 1,023 to 1,791 s each on 32 vCPUs (AMD EPYC, Intel Xeon).", "r²SCAN+rVV10 relaxation under constant forces in VASP, 5 runs (39 atoms): 1,214 to 2,299 s each on 32 vCPUs (AMD EPYC, Intel Xeon).", "r²SCAN+rVV10 levels on a fine mesh in VASP (39 atoms): 990 s on 32 vCPUs (AMD EPYC).", "PBEsol relaxation under constant forces in VASP, 2 runs (39 atoms): 905 to 1,108 s each on 32 vCPUs (AMD EPYC).", "PBEsol levels on a fine mesh in VASP, 2 runs (39 atoms): 398 to 800 s each on 32 vCPUs (AMD EPYC, Intel Xeon).", "LDA relaxation in VASP (39 atoms): 628 s on 32 vCPUs (AMD EPYC).", "LDA forces on displaced atoms in VASP, 4 runs (39 atoms): 245 to 1,804 s each on 32 vCPUs (AMD EPYC, Intel Xeon).", "LDA permittivity and Born charges by perturbation theory in VASP (39 atoms): 2,073 s on 32 vCPUs (Intel Xeon).", "LDA relaxation under constant forces in VASP, 2 runs (39 atoms): 844 to 967 s each on 32 vCPUs (AMD EPYC).", "LDA levels on a fine mesh in VASP (39 atoms): 562 s on 32 vCPUs (AMD EPYC).", "HSE06 single point in VASP (39 atoms): 793 s on 32 vCPUs (Intel Xeon).", "dielectric-dependent hybrid single point in VASP (39 atoms): 869 s on 32 vCPUs (AMD EPYC)."]}